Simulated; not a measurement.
{"series": "TaBr2* + H* → TaBr* + HBr*, on the clean faces of conductors", "what_changes": "the face", "about": "These values are gathered from the members' own records, and the series may have further members that aren't given here. A pair of members is compared in the methods that have both. The methods disagree on it if two put it in opposite orders, each by more than any stated margin, and it's otherwise too close to tell if one is within that margin. Signs are counted likewise. A percentage is null where the mean size is within the margin. Agreement between methods doesn't show that they're right.", "quantities": [{"quantity": "the reaction's energy, in eV", "methods_and_checks": ["Plane-wave PAW DFT. rev-vdW-DF2 made the structures and vibrations, from starts that learned potentials proposed, and r²SCAN+rVV10, optB88-vdW and RPBE are single points on those structures. optB88-vdW is close kin to rev-vdW-DF2, so their agreement shows little, and RPBE has no dispersion, so it binds large fragments too weakly. A star marks what is adsorbed. Each fragment is alone in its cell on a clean face, where a film that grows is crowded and rough. Energies are electronic, with no zero-point energy unless they say so. Against 9 binding energies of H, O and small molecules on Ru, Rh and Ir, derived from measurements, the mean absolute error was 0.33 eV (29% of the mean size) in rev-vdW-DF2, 0.49 (43%) in r²SCAN+rVV10, 0.33 (29%) in optB88-vdW and 0.29 (25%) in RPBE. In rev-vdW-DF2, all of them were too strong. RPBE's error is mostly that of NH₃ and two alkanes, which it binds too weakly or not at all. In rev-vdW-DF2, 7 differences between them of over 0.2 eV (0.61 on average) were 25% off, and 100% had the right sign. So rev-vdW-DF2 missed our pass mark (0.2 eV and 25%, with differences under 50% off and 85% right in sign). Trends between faces are barely tested. No measured case had a halogen, a precursor or a large ligand, or was on Mo or a compound. In all 26 whole reactions that were checked against tabulated enthalpies (of metal halides, carbonyls and RuO₄), all four methods put the way from the gaseous precursor to the film too far uphill, by a mean 1.6 to 1.9 eV a molecule (47% to 57% of the mean size). Their spread doesn't show this error, and how it's shared among the steps is unknown."], "members": [{"member": "Al₃Ta(110)", "rev-vdW-DF2": 1.8, "r²SCAN+rVV10": 1.81, "optB88-vdW": 1.83, "RPBE": 1.51}, {"member": "TaSi₂(10-12)", "rev-vdW-DF2": 1.46, "r²SCAN+rVV10": 1.58, "optB88-vdW": 1.43, "RPBE": 1.12}, {"member": "ε-TaN(10-11)", "rev-vdW-DF2": 2.35, "r²SCAN+rVV10": 2.54, "optB88-vdW": 2.36, "RPBE": 2.26}], "agreement": {"margin": 0.05, "all methods but RPBE": {"on_each_member's_sign": {"agree": 3, "disagree": 0}, "on_each_pair's_order": {"agree": 3, "disagree": 0}}, "all methods": {"on_each_member's_sign": {"agree": 3, "disagree": 0}, "on_each_pair's_order": {"agree": 3, "disagree": 0}}, "r²SCAN+rVV10 against rev-vdW-DF2": {"on_each_member's_sign": {"agree": 3, "disagree": 0}, "on_each_pair's_order": {"agree": 3, "disagree": 0}, "mean_difference": 0.107, "mean_absolute_difference_as_percent_of_the_mean_size": 5.7, "mean_absolute_difference_in_changes_between_members_as_percent_of_their_mean_size": 20.2}, "optB88-vdW against rev-vdW-DF2": {"on_each_member's_sign": {"agree": 3, "disagree": 0}, "on_each_pair's_order": {"agree": 3, "disagree": 0}, "mean_difference": 0.00333, "mean_absolute_difference_as_percent_of_the_mean_size": 1.2, "mean_absolute_difference_in_changes_between_members_as_percent_of_their_mean_size": 6.7}, "RPBE against rev-vdW-DF2": {"on_each_member's_sign": {"agree": 3, "disagree": 0}, "on_each_pair's_order": {"agree": 3, "disagree": 0}, "mean_difference": -0.24, "mean_absolute_difference_as_percent_of_the_mean_size": 12.8, "mean_absolute_difference_in_changes_between_members_as_percent_of_their_mean_size": 28.1}}}, {"quantity": "the barrier, as the rise from the reactants to the highest of them, the top and the products, in eV", "methods_and_checks": ["Plane-wave PAW DFT. rev-vdW-DF2 made the structures and vibrations, from starts that learned potentials proposed, and r²SCAN+rVV10, optB88-vdW and RPBE are single points on those structures. optB88-vdW is close kin to rev-vdW-DF2, so their agreement shows little, and RPBE has no dispersion, so it binds large fragments too weakly. A star marks what is adsorbed. Each fragment is alone in its cell on a clean face, where a film that grows is crowded and rough. Energies are electronic, with no zero-point energy unless they say so. Against 15 barriers of small molecules on Ru, Rh, Ir and NiAl, derived from measurements (three are those of functionals that match molecular beams, one of them RPBE), the mean absolute error was 0.41 eV (46% of the mean size) in rev-vdW-DF2, 0.50 (55%) in r²SCAN+rVV10, 0.35 (39%) in optB88-vdW and 0.16 (18%) in RPBE. On average rev-vdW-DF2 put the 7 from the gas 0.56 eV (77%) too low, the 5 splittings on the surface 0.29 eV (31%) too low and the 3 recombinations 0.28 eV (22%) too high. In rev-vdW-DF2, 29 differences between them of over 0.2 eV (0.87 on average) were 58% off, and 86% had the right sign. So rev-vdW-DF2 missed our pass mark (0.2 eV and 25%, with differences under 50% off and 85% right in sign). RPBE met it. Trends between faces are barely tested. No measured case had a halogen, a precursor or a large ligand, or was on Mo or a silicide. In all 26 whole reactions that were checked against tabulated enthalpies (of metal halides, carbonyls and RuO₄), all four methods put the way from the gaseous precursor to the film too far uphill, by a mean 1.6 to 1.9 eV a molecule (47% to 57% of the mean size). Their spread doesn't show this error, and how it's shared among the steps is unknown."], "members": [{"member": "Al₃Ta(110)", "rev-vdW-DF2": 1.84, "r²SCAN+rVV10": 1.84, "optB88-vdW": 1.87, "RPBE": 1.65}, {"member": "TaSi₂(10-12)", "rev-vdW-DF2": 1.55, "r²SCAN+rVV10": 1.65, "optB88-vdW": 1.55, "RPBE": 1.33}, {"member": "ε-TaN(10-11)", "note": "On the lowest proposed path DFT couldn't converge this step's saddle, so the barrier is only an estimate, which may be too high or too low. ", "r²SCAN+rVV10": 3.29, "optB88-vdW": 3.09, "RPBE": 2.97}]}]}